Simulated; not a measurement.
{"formula": "UTl3", "space_group": "Pm-3m", "property": "relaxed structure and formation energy", "method": {"name": "r²SCAN", "program": "dft", "known_error": "On compounds of Pa to Cm in our tests, with or without rVV10, it missed over 50 measured formation enthalpies by 0.07 to 0.08 eV per atom and 147 volumes by 2.2% on average."}, "notes": ["A learned potential took the relaxation's first steps, and DFT finished it. No distortion of lower symmetry was looked for, except any that an order of spins or orbitals brings, so the crystal may be unstable against one.", "The values with spin–orbit coupling rest on a further run, with no atom moved and the spins started along c. All the others leave it out. With Pa to Cm we haven't tested the coupling's effect on the formation energy, which can differ much between functionals.", "The hull is built from a list of measured and predicted phases of these elements, in the same method. Most of those were relaxed by a learned potential and then loosely by DFT, which in a few left the potential's cell as it was.", "In our tests the cohesive energies of Th to Cm missed by up to 1 eV per atom.", "Without spin–orbit coupling, which lowers free atoms of Tl, Pb, Bi and Po, the cohesive energy is too high.", "The states at the Fermi level are averaged over about 0.1 eV.", "The formation energy is relative to α-U and hcp Tl.", "Our list of phases has no other structure of this formula, so none was compared.", "A partly filled 5f shell has several states in r²SCAN, and a calculation can end in one that is up to 0.1 eV per atom above the lowest, with another gap and another ranking of the magnetic orders. In our tests, r²SCAN's volumes for metals with moments on uranium ran from 4% too small to 7% too large.", "The moments on uranium are the spins alone, without the orbital moment, which opposes the spin and is usually as large or larger. The real moments on uranium, and their order, may be quite different, and in many such metals they vanish.", "Uranium has no stable isotope, so this crystal is radioactive.", "DFT can miss strong correlation in the 5f bands of uranium, so the real states at the Fermi level may be quite different.", "r²SCAN can give a metal moments that are too large, or that the real one lacks, and can choose the wrong order."], "values": {"formation_energy_eV_per_atom": -0.044, "energy_above_hull_meV_per_atom": 0, "cohesive_energy_eV_per_atom": 2.97, "band_gap_eV": 0.0, "states_at_fermi_level_per_eV_per_atom": 0.61, "unenhanced_sommerfeld_coefficient_mJ_per_K2_per_mol_of_atoms": 1.45, "density_g_per_cm3": 13.12, "volume_Å3_per_atom": 26.93, "magnetic_order": "antiferromagnetic", "kind_of_order_is_decided_in_this_method": true, "net_moment_μB_per_formula_unit": 0.0, "formation_energy_with_spin_orbit_eV_per_atom": -0.072, "band_gap_with_spin_orbit_eV": 0.0, "states_at_fermi_level_with_spin_orbit_per_eV_per_atom": 0.7, "dimensions_of_bonding": 3, "is_polar": false, "nearest_neighbours_Å": {"U–Tl": 3.36}, "neighbours": {"U": "12 Tl at 3.36 Å [cuboctahedron]", "Tl": "4 U at 3.36 Å and 8 Tl at 3.36 Å [cuboctahedron]"}, "lowest_mixture_of_other_formulas": [{"formula": "Tl", "share_of_atoms": 0.75}, {"formula": "U", "share_of_atoms": 0.25}], "energy_above_that_mixture_meV_per_atom": -44}, "measured": ["Measured at an unlisted temperature: a = 4.688 Å (Physica Status Solidi, Sectio A: Applied Research 20, 395, 1973; COD 1527859). The relaxed volume is 4.5% larger.", "The measured magnetic order is antiferromagnetic, at low temperature (quoted by Fujimori et al., arXiv:1709.06235, 2017).", "The measured ordered moment of its U atoms is 1.6 μB (quoted by Kolomiets et al., arXiv:1502.04948, 2015). In U the orbital moment opposes the spin and is often the larger, so the measured moment can't be compared with a calculated spin, and any nearness of the two is chance.", "The measured Néel temperature is about 90 K (quoted by Fujimori et al., arXiv:1709.06235, 2017).", "A real order can be non-collinear, or repeat over a longer distance than any of the few arrangements that are calculated.", "An ordered moment that is measured by neutrons includes the orbital part, and in an antiferromagnet is lowered by zero-point fluctuations of the spins, while a calculated one is the spin within a sphere.", "Measured: band gap 0 eV (AuCu3 type, metallic, no gap).", "Measured: formation enthalpy -60.2 kJ/mol (AuCu3 type, 298 K, dynamic differential calorimetry).", "Measured: volume 25.54 Å³/atom (diffraction).", "Measured: volume 25.76 Å³/atom (diffraction)."], "structure": {"cell": {"a": 4.758}, "sites": [["U", "1a", 0, 0, 0], ["Tl", "3c", 0, 0.5, 0.5]], "relaxed_in": "r²SCAN", "before_relaxation": {"source": "a measured one from the Crystallography Open Database", "space_group": "Pm-3m", "cell": {"a": 4.688}, "sites": [["U", "1a", 0, 0, 0], ["Tl", "3c", 0, 0.5, 0.5]]}}, "notes_on_the_results": {"notes": ["The relaxed crystal is itself among the listed phases, one from the Materials Project, and the Materials Project or the COD lists a sample in its space group."]}, "run_times": {"relaxation_and_ground_state": ["r²SCAN single point, 7 runs: from 4 s (4 atoms, 500 k-points, light settings) to 44 s (8 atoms, 250 k-points, spin-polarised, light settings) on 4 vCPUs (AMD EPYC), summing to 2.0 min.", "r²SCAN single point (8 atoms, 1,024 k-points, spin-polarised): 39 s on 16 vCPUs (AMD EPYC).", "r²SCAN relaxation (4 atoms, 500 k-points, spin-polarised, 4 steps): 43 s on 4 vCPUs (AMD EPYC).", "r²SCAN relaxation (4 atoms, 2,048 k-points, spin-polarised, 4 steps): 24 s on 16 vCPUs (AMD EPYC).", "r²SCAN single point with band energies (8 atoms, 1,024 k-points, bands at 118 k-points, spin-polarised): 58 s on 16 vCPUs (AMD EPYC).", "r²SCAN single point with density of states (8 atoms, 108 k-points, 864-point k-mesh for the density of states, spin-polarised): 14 s on 16 vCPUs (AMD EPYC).", "r²SCAN+SOC single point with density of states (8 atoms, 108 k-points, 864-point k-mesh for the density of states): 2.7 min on 16 vCPUs (AMD EPYC).", "Together these used 90 vCPU-minutes."]}}